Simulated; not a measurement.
{"formula": "Zr2PdGa3", "space_group": "P6_3/mmc", "property": "relaxed structure and formation energy", "method": {"name": "r²SCAN", "program": "dft", "known_error": "On alloys and other crystals with few anions or none in our tests, it missed measured formation enthalpies by 0.05 eV per atom and volumes by 1.5% on average. Its competing phases and elements may have used any of our builds. Put on one zero, their energies agreed within 0.13 meV per atom in nine of ten, but about one magnetic run in fifty ended in another state."}, "notes": ["A learned potential took the relaxation's first steps, and DFT finished it. No distortion of lower symmetry was looked for, except any that an order of spins or orbitals brings, so the crystal may be unstable against one.", "The hull is built from a list of measured and predicted phases of these elements, in the same method. Most of those were relaxed by a learned potential and then loosely by DFT, which in a few left the potential's cell as it was.", "In our tests the cohesive energies of 22 transition metals missed by 0.4 eV per atom on average, and a compound carries its elements' errors in proportion.", "The states at the Fermi level are averaged over about 0.1 eV.", "The formation energy is relative to ω-Zr (lower in r²SCAN than its usual form), fcc Pd (ferromagnetic in r²SCAN, unlike the real metal; the moments lower that metal by about 10 meV per Pd atom) and α-Ga.", "r²SCAN can give a metal moments that are too large, or that the real one lacks, and can choose the wrong order."], "caution": "Some of these results are doubtful; see the notes after them.", "structure": {"cell": {"a": 5.319, "c": 8.312}, "sites": [["Zr", "4f", "1/3", "2/3", 0.0701], ["Pd", "2a", 0, 0, 0], ["Ga", "6h", 0.8287, 0.6574, 0.25]], "relaxed_in": "r²SCAN", "before_relaxation": {"source": "a calculated one from the Alexandria database", "space_group": "P6_3/mmc", "cell": {"a": 5.359, "c": 8.333}, "sites": [["Zr", "4f", "1/3", "2/3", 0.069], ["Pd", "2a", 0, 0, 0], ["Ga", "6h", 0.8283, 0.6566, 0.25]]}}, "values": {"formation_energy_eV_per_atom": -0.695, "energy_above_hull_meV_per_atom": 35, "cohesive_energy_eV_per_atom": 4.69, "band_gap_eV": 0.0, "states_at_fermi_level_per_eV_per_atom": 0.42, "unenhanced_sommerfeld_coefficient_mJ_per_K2_per_mol_of_atoms": 0.99, "density_g_per_cm3": 8.12, "volume_Å3_per_atom": 16.97, "magnetic_order": "ferromagnetic", "kind_of_order_is_decided_in_this_method": false, "net_moment_μB_per_formula_unit": 1.6, "dimensions_of_bonding": 3, "is_polar": false, "nearest_neighbours_Å": {"Ga–Ga": 2.59, "Pd–Ga": 2.61, "Zr–Zr": 2.99}, "neighbours": {"Zr": "4 Zr (1 at 2.99 and 3 at 3.28 Å), 9 Ga at 3.05 Å and 3 Pd at 3.13 Å", "Pd": "6 Ga at 2.61 Å and 6 Zr at 3.13 Å [icosahedron]", "Ga": "4 Ga (2 at 2.59 and 2 at 2.73 Å), 2 Pd at 2.61 Å and 6 Zr at 3.05 Å [icosahedron]"}, "lowest_mixture_of_other_formulas": [{"formula": "Zr3Ga5", "space_group": "Cmcm", "share_of_atoms": 0.444, "formation_energy_eV_per_atom": -0.673, "structure_is_from": "the Materials Project"}, {"formula": "ZrPdGa", "space_group": "P2_1/m", "share_of_atoms": 0.333, "formation_energy_eV_per_atom": -0.814, "structure_is_by_analogy": true}, {"formula": "ZrPdGa2", "space_group": "Cmcm", "share_of_atoms": 0.222, "formation_energy_eV_per_atom": -0.718, "structure_is_from": "OQMD"}], "energy_above_that_mixture_meV_per_atom": 35}, "notes_on_the_results": {"notes": ["Another structure of this formula, one from Alexandria in space group Cm, lies 21 meV per atom below the crystal. That structure has a formation energy of −0.716 eV per atom and 17.5 Å³ per atom, and is listed with 6 atoms in its primitive cell. On its own mesh of k-points, that structure's gap is zero in r²SCAN.", "The magnetic order is undecided, since the lowest states are too close to rank with confidence."]}, "run_times": {"relaxation_and_ground_state": ["The learned potential PET-MAD, first guess at the structure, which DFT may not use (12 atoms): 16 s on 4 vCPUs (AMD EPYC).", "r²SCAN single point, 7 runs (12 atoms): from 9 s (245 k-points, light settings) to 62 s (245 k-points, spin-polarised, light settings) on 4 vCPUs (Intel Xeon), summing to 3.5 min.", "r²SCAN single point, 6 runs (spin-polarised): from 15 s (12 atoms, 600 k-points) to 1.7 min (24 atoms, 120 k-points, light settings) on 16 vCPUs, summing to 3.6 min.", "r²SCAN relaxation, 2 runs (spin-polarised): 21 s (12 atoms, 245 k-points, 4 steps) and 25 s (24 atoms, 147 k-points, 6 steps) on 16 vCPUs.", "r²SCAN single point, 2 runs (12 atoms, 245 k-points, spin-polarised, light settings): 1.8 to 1.9 min each on 4 vCPUs (Intel Xeon).", "r²SCAN single point (24 atoms, 120 k-points, spin-polarised, light settings): 85 s on 16 vCPUs (Intel Xeon).", "r²SCAN single point with band energies (12 atoms, 600 k-points, bands at 112 k-points, spin-polarised): 28 s on 16 vCPUs (Intel Xeon).", "Together these used 2.2 vCPU-hours."]}}